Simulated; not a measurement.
{"formula": "Zn4Ga7Al", "space_group": "P-3m1", "property": "plasma frequency and Fermi velocity", "method": {"name": "r²SCAN", "program": "The DFT code and BoltzTraP2 26.3.1", "known_error": "In our tests on 28 metals, its plasma frequencies missed the measured ones by 13% in the median and were mostly too high, most of all in the magnets Fe and FeSn, at 1.7 and 2.6 times the measured."}, "notes": ["BoltzTraP2 interpolated the bands from 16324 irreducible k-points. The sums over the Fermi surface are at 300 K, without spin–orbit coupling. The plasma frequency is Drude's, unscreened. All electrons are taken to have one mean free path λ, which isn't calculated. Correlations that make electrons heavier are left out."], "values": {"plasma_frequency_eV": 9.28, "rms_fermi_velocity_1e5_m_per_s": 13.5, "resistivity_times_mean_free_path_1e-16_ohm_m2": 8.06, "lowest_plasma_frequency_eV": 6.53, "highest_plasma_frequency_eV": 10.39, "resistivity_times_mean_free_path_along_best_axis_1e-16_ohm_m2": 6.58, "resistivity_times_mean_free_path_along_worst_axis_1e-16_ohm_m2": 14.6}, "structure": {"cell": {"a": 3.136, "c": 23.619}, "sites": [["Zn", "2d", "1/3", "2/3", 0.0827], ["Zn", "2d", "1/3", "2/3", 0.3326], ["Ga", "1a", 0, 0, 0], ["Ga", "2c", 0, 0, 0.2505], ["Ga", "2d", "1/3", "2/3", 0.5852], ["Ga", "2d", "1/3", "2/3", 0.835], ["Al", "1b", 0, 0, 0.5]], "relaxed_in": "r²SCAN", "starting_structure": "a calculated one from the Alexandria database"}, "ground_state": {"method": "r²SCAN", "program": "dft", "energy_above_hull_meV_per_atom": 94, "magnetic_order": "none"}, "notes_on_the_results": {"notes": ["The plasma frequency is 10.39 eV in the ab plane and 6.53 along c, with a root mean square of 9.28. On their own k-mesh, these sums have 0.30 states per eV and atom at the Fermi level.", "The resistivity times λ is 6.58 × 10⁻¹⁶ Ω m² in the ab plane and 14.6 along c, with a harmonic mean of 8.06."]}, "run_times": {"this_property": ["r²SCAN single point with band energies, 26 runs (12 atoms, 294 k-points): from 8 s (bands at 54 k-points) to 59 s (bands at 1,633 k-points) on 16 vCPUs, summing to 16 min.", "BoltzTraP2, band interpolation and Boltzmann transport, 5 runs (12 atoms, 13 bands): from 12 s (108 irreducible k-points) to 50 s (2,114 irreducible k-points) on 4 vCPUs (AMD EPYC), summing to 2.1 min.", "BoltzTraP2, band interpolation and Boltzmann transport, 2 runs (12 atoms, 13 bands): 2.4 min (6,009 irreducible k-points) and 24 min (16,324 irreducible k-points) on 32 vCPUs (Intel Xeon).", "Together these used 18 vCPU-hours."]}}